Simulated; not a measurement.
{"material": "amorphous SiO₂/largely crystalline HfO₂ with an oxide layer of 50% Ag and 50% Lu, at 10.9×10¹⁴ cations/cm²", "family": "thinner and thicker dipole layers between amorphous silica and largely crystalline hafnia", "design": {"dopant": "Lu", "codopant": "Ag", "share": 50, "cations": 12}, "added_cations_1e14_per_cm2": {"Ag": 5.44, "Lu": 5.44}, "method": "Learned potentials made this structure. NEP89 quenched the two films, and PET-MAD relaxed them, and then, with every mass set to 25 u, melted the middle of the stack at 5000 K, held it at 3200 K for 4.5 ps, cooled it to 1400 K in 9 ps and then to 100 K, and relaxed it. r²SCAN at 500 eV (PAW, Γ point, dipole correction) then relaxed it for up to 12 steps, towards 0.12 eV/Å. Atoms tagged 0 stayed where the potentials put them, and those tagged 2 moved as one body. The undoped stacks' and crystalline oxides' values were calculated beforehand in the DFT code, with the same PAW files. A threshold shift is the vacuum step of a blank, which is the same stack with a layer of HfO₂, less this stack's. The blank's layer has as many cations as this one. What HSE06 adds to the blank is taken from a blank with eight. No cell was tested for whether bonds still join the silica to the hafnia.", "check_against_measurements": "At this dose the method failed its check. With La, Al and Y, mean shifts from the blank were 0.37 V off, where predicting no shift gives 0.29, though the three came out in the measured order. From the stack with no layer, which wasn't the check's zero, they were 0.20 V off. The measured values were interpolated or scaled from other doses, and the other elements and quantities are unchecked at this one. No measured shift was compared for Ag. No measured shift was compared for Lu.", "limits": "There is no silicon channel, gate metal or fixed charge, and the layer was put at the interface by hand. The potentials have no explicit long-range electrostatics. PET-MAD's energies favour large dipoles more than r²SCAN's do, so it probably exaggerates differences between layers. The slab's free faces can set its gap. The melt's height is fixed by an assumed volume for each oxide, which the added thickness mostly repeats.", "note": "This is one small glass. Its step scatters from glass to glass by 0.6 to 1.2 V, depending on the layer, so only the mean of many is a prediction. A state's shares are as the DFT code divides it among the atoms, and another division would give other shares.", "zero_of_the_shifts": "The blank only adds HfO₂ to HfO₂, which should shift nothing, yet its vacuum step lies 0.41 ± 0.05 V from that of the stack with no layer, for an unknown cause. So the zero of these shifts is unsure by about that much, and those from the blank were mostly more negative than the measured ones.", "threshold_shift_of_all_cells_V": {"mean": -1.001, "standard_error": 0.092, "cells": 122, "mean_from_the_stack_with_no_layer": -0.573}, "r2SCAN": {"vacuum_step_hafnia_less_silica_eV": -0.468, "slab_gap_eV": 2.716, "highest_filled_state_shares": {"O": 0.47, "Si": 0.01, "Hf": 0.01, "Ag": 0.49, "Lu": 0.02}, "lowest_empty_state_shares": {"O": 0.41, "Si": 0.03, "Hf": 0.02, "Ag": 0.48, "Lu": 0.05}, "threshold_shift_V": -0.644, "largest_force_left_eV_per_angstrom": 0.114, "dopants": {"Ag": {"effective_coordination_number": 2.63, "oxygen_bond_angstrom": 2.219, "share_of_its_oxygens_on_Si": 0.64, "share_of_its_oxygens_on_Hf": 0.36}, "Lu": {"effective_coordination_number": 5.31, "oxygen_bond_angstrom": 2.216, "share_of_its_oxygens_on_Si": 0.48, "share_of_its_oxygens_on_Hf": 0.48}}, "Si_O_Si_bridges": 41, "oxygens_on_one_Si": 14, "O_O_bonds": 0}, "structure_from_the_learned_potentials": {"cell_angstrom": [10.5, 10.5, 30.0], "elements": "O O O Si O Si Si Si O O O O O O Si O Si Si O O O O O O Si O Si O O Si Si Si O Si O O O Si Si O O O O O O O O Si O O O Si O Si O O O O O O Si O Si O Si O Si O Si O Si O O O O O O O Hf O O O O O O Hf Hf Hf O Hf O Hf O O Hf O O O O O O O O O O Hf O O Hf O O O O Hf O Hf Hf O O O O Hf O Hf O O Hf O O O Hf Hf O O Hf Hf Hf Hf O Hf Hf O O Hf Ag O Lu O O Ag O O O Lu O Lu O Ag Lu Ag O O O Ag O Lu Ag Lu", "tags": "101000111111111001111000110001010101111100111011101011100000001001110000112112112122122211111222121211211222112211112222212112211111212222212221111111111111111111111111", "positions_angstrom": [[7.618, 5.628, 13.347], [4.009, 0.845, 5.891], [0.044, 7.449, 13.067], [4.506, 9.771, 6.006], [3.148, 3.468, 6.358], [2.521, 4.906, 6.955], [2.927, 5.007, 9.939], [8.869, 3.006, 9.388], [5.104, 1.88, 10.726], [9.159, 3.916, 14.569], [0.211, 7.49, 17.195], [2.187, 9.828, 12.235], [1.314, 5.056, 10.207], [6.056, 6.778, 11.471], [4.256, 4.068, 12.497], [4.399, 2.02, 8.251], [7.486, 9.611, 6.197], [4.588, 0.952, 9.533], [3.932, 5.424, 13.333], [3.169, 0.238, 9.906], [8.097, 7.949, 12.447], [7.993, 0.663, 6.056], [10.472, 0.589, 6.441], [8.596, 8.468, 5.783], [6.805, 6.958, 12.896], [5.838, 3.925, 12.06], [9.773, 7.464, 6.339], [3.448, 8.718, 5.295], [9.188, 4.302, 8.468], [8.852, 10.321, 15.88], [3.411, 1.947, 6.954], [6.419, 2.589, 11.317], [0.634, 7.739, 5.45], [0.274, 4.112, 14.398], [2.069, 1.305, 7.612], [7.704, 0.842, 15.307], [9.535, 5.842, 11.22], [9.545, 7.372, 11.807], [0.088, 4.592, 11.209], [7.434, 2.969, 10.118], [2.666, 6.396, 6.247], [0.243, 10.16, 8.836], [9.732, 8.332, 10.506], [1.143, 2.805, 14.8], [0.569, 4.367, 12.763], [9.349, 5.873, 6.266], [5.76, 10.268, 9.579], [2.76, 9.418, 10.795], [1.74, 8.414, 9.921], [8.902, 1.745, 8.334], [3.407, 3.918, 11.073], [9.834, 4.478, 6.98], [3.663, 6.317, 10.476], [7.889, 4.927, 14.802], [9.95, 3.208, 10.616], [1.863, 9.152, 7.135], [10.144, 7.732, 7.916], [6.03, 9.548, 5.424], [9.42, 3.087, 6.175], [0.948, 4.583, 7.129], [9.185, 1.55, 6.734], [3.348, 5.159, 8.312], [4.923, 7.281, 10.463], [7.209, 9.273, 7.76], [2.166, 7.961, 6.021], [7.03, 1.662, 12.496], [0.23, 8.584, 9.248], [0.692, 5.38, 15.368], [1.078, 0.036, 7.496], [4.611, 9.432, 7.604], [5.838, 8.989, 8.558], [5.655, 7.423, 8.947], [10.078, 9.892, 14.887], [8.463, 7.67, 20.915], [1.712, 4.272, 24.653], [5.964, 6.154, 18.962], [3.378, 4.752, 16.434], [4.151, 0.762, 24.703], [9.9, 0.918, 19.159], [5.897, 2.408, 18.994], [1.747, 2.525, 22.696], [3.126, 0.765, 20.92], [1.711, 0.772, 24.649], [6.964, 7.766, 24.654], [0.617, 0.852, 20.987], [5.589, 4.266, 23.18], [0.34, 4.268, 23.177], [8.257, 6.015, 24.277], [0.607, 4.27, 21.063], [7.208, 2.516, 20.565], [5.844, 7.754, 20.969], [2.056, 6.044, 20.558], [3.2, 6.312, 18.661], [4.154, 4.264, 24.704], [5.588, 0.764, 23.181], [9.402, 0.767, 24.705], [5.825, 9.589, 19.11], [1.749, 9.516, 22.695], [3.315, 9.602, 18.976], [9.404, 4.266, 24.703], [8.656, 5.957, 18.922], [0.64, 7.669, 20.941], [9.72, 2.519, 22.887], [3.356, 2.378, 18.932], [8.392, 4.291, 20.924], [8.255, 9.514, 24.279], [9.725, 9.52, 22.89], [4.472, 2.514, 22.89], [7.289, 9.346, 20.527], [5.878, 4.239, 20.942], [6.999, 6.017, 22.694], [9.723, 6.017, 22.884], [3.158, 7.778, 20.749], [1.811, 6.173, 17.017], [8.609, 2.677, 19.002], [9.804, 4.255, 19.497], [8.254, 2.516, 24.28], [4.474, 9.513, 22.887], [7.0, 9.511, 22.696], [6.963, 4.268, 24.65], [1.713, 7.765, 24.647], [4.539, 0.764, 19.49], [1.75, 6.013, 22.691], [9.93, 7.692, 19.228], [2.688, 7.407, 15.716], [4.474, 6.014, 22.887], [0.338, 0.77, 23.18], [5.856, 0.832, 21.069], [8.349, 0.612, 20.437], [4.649, 1.391, 15.809], [1.942, 9.54, 20.557], [2.015, 2.531, 20.541], [9.405, 7.765, 24.7], [8.262, 8.716, 18.732], [0.341, 7.766, 23.175], [5.592, 7.764, 23.18], [3.005, 6.014, 24.276], [3.004, 2.516, 24.278], [4.154, 7.764, 24.704], [7.248, 6.016, 20.593], [3.005, 9.513, 24.278], [6.997, 2.515, 22.697], [6.961, 0.765, 24.65], [4.572, 7.866, 19.208], [2.071, 6.534, 12.845], [8.287, 6.13, 15.82], [3.146, 2.851, 15.508], [4.103, 2.869, 13.606], [4.208, 8.641, 10.976], [7.023, 1.591, 17.321], [8.196, 8.811, 16.029], [5.212, 7.758, 17.027], [9.373, 0.484, 17.276], [9.902, 7.673, 15.213], [0.613, 2.608, 19.034], [6.191, 2.125, 14.477], [5.889, 7.512, 14.066], [0.958, 0.712, 13.656], [4.602, 4.255, 19.12], [2.609, 8.9, 14.13], [0.754, 5.742, 18.942], [3.123, 4.335, 20.634], [0.402, 9.556, 19.2], [4.92, 9.832, 16.337], [6.57, 4.1, 15.245], [4.51, 6.398, 15.288], [7.613, 10.107, 12.386], [7.299, 7.352, 17.348]]}, "structure_after_r2SCAN": {"cell_angstrom": [10.5, 10.5, 30.0], "elements": "O O O Si O Si Si Si O O O O O O Si O Si Si O O O O O O Si O Si O O Si Si Si O Si O O O Si Si O O O O O O O O Si O O O Si O Si O O O O O O Si O Si O Si O Si O Si O Si O O O O O O O Hf O O O O O O Hf Hf Hf O Hf O Hf O O Hf O O O O O O O O O O Hf O O Hf O O O O Hf O Hf Hf O O O O Hf O Hf O O Hf O O O Hf Hf O O Hf Hf Hf Hf O Hf Hf O O Hf Ag O Lu O O Ag O O O Lu O Lu O Ag Lu Ag O O O Ag O Lu Ag Lu", "tags": "101000111111111001111000110001010101111100111011101011100000001001110000112112112122122211111222121211211222112211112222212112211111212222212221111111111111111111111111", "positions_angstrom": [[7.752, 5.37, 13.024], [4.009, 0.845, 5.891], [0.258, 7.338, 12.785], [4.506, 9.771, 6.006], [3.148, 3.468, 6.358], [2.521, 4.906, 6.955], [2.963, 4.937, 9.92], [8.836, 3.006, 9.362], [5.089, 1.836, 10.705], [9.238, 3.772, 14.473], [0.394, 7.6, 16.673], [2.179, 9.798, 12.104], [1.355, 4.921, 10.124], [6.144, 6.725, 11.367], [4.211, 3.929, 12.467], [4.399, 2.02, 8.251], [7.486, 9.611, 6.197], [4.589, 0.925, 9.501], [4.019, 5.383, 13.137], [3.182, 0.178, 9.812], [8.276, 7.777, 12.406], [7.993, 0.663, 6.056], [10.472, 0.589, 6.441], [8.596, 8.468, 5.783], [6.987, 6.773, 12.738], [5.826, 3.72, 12.15], [9.773, 7.464, 6.339], [3.448, 8.718, 5.295], [9.188, 4.302, 8.468], [8.928, 10.399, 15.318], [3.411, 1.947, 6.954], [6.444, 2.513, 11.231], [0.634, 7.739, 5.45], [0.355, 3.928, 14.262], [2.069, 1.305, 7.612], [7.733, 0.89, 14.838], [9.612, 5.737, 11.049], [9.654, 7.249, 11.634], [0.132, 4.468, 11.119], [7.368, 3.045, 10.02], [2.666, 6.396, 6.247], [0.243, 10.16, 8.836], [9.739, 8.301, 10.419], [1.19, 2.636, 14.735], [0.627, 4.196, 12.644], [9.349, 5.873, 6.266], [5.774, 10.265, 9.565], [2.783, 9.362, 10.701], [1.774, 8.358, 9.825], [8.902, 1.745, 8.334], [3.443, 3.81, 11.001], [9.834, 4.478, 6.98], [3.704, 6.241, 10.47], [8.027, 4.867, 14.558], [9.937, 3.101, 10.563], [1.863, 9.152, 7.135], [10.144, 7.732, 7.916], [6.03, 9.548, 5.424], [9.42, 3.087, 6.175], [0.948, 4.583, 7.129], [9.185, 1.55, 6.734], [3.348, 5.159, 8.312], [4.947, 7.227, 10.444], [7.209, 9.273, 7.76], [2.166, 7.961, 6.021], [7.152, 1.58, 12.31], [0.259, 8.578, 9.206], [0.836, 5.208, 15.143], [1.078, 0.036, 7.496], [4.611, 9.432, 7.604], [5.838, 8.989, 8.558], [5.655, 7.423, 8.947], [10.064, 9.954, 14.227], [8.587, 7.748, 20.318], [1.848, 4.34, 24.013], [6.071, 6.184, 18.354], [3.597, 4.631, 16.278], [4.287, 0.831, 24.063], [10.018, 0.987, 18.553], [5.938, 2.53, 18.412], [1.883, 2.593, 22.056], [3.262, 0.881, 20.217], [1.847, 0.84, 24.01], [7.1, 7.834, 24.014], [0.746, 0.946, 20.35], [5.724, 4.334, 22.54], [0.476, 4.337, 22.538], [8.393, 6.083, 23.638], [0.727, 4.302, 20.436], [7.291, 2.602, 19.95], [5.978, 7.819, 20.341], [2.189, 6.118, 19.98], [3.31, 6.41, 18.161], [4.29, 4.333, 24.064], [5.724, 0.832, 22.541], [9.537, 0.836, 24.066], [5.94, 9.669, 18.485], [1.885, 9.585, 22.056], [3.423, 9.643, 18.352], [9.54, 4.335, 24.063], [8.762, 6.039, 18.32], [0.774, 7.744, 20.334], [9.856, 2.588, 22.248], [3.373, 2.369, 18.074], [8.518, 4.358, 20.319], [8.391, 9.583, 23.639], [9.861, 9.588, 22.25], [4.608, 2.583, 22.25], [7.41, 9.432, 19.905], [6.007, 4.328, 20.334], [7.134, 6.085, 22.054], [9.859, 6.085, 22.244], [3.279, 7.873, 20.2], [1.895, 6.183, 16.584], [8.699, 2.748, 18.396], [9.894, 4.328, 18.887], [8.39, 2.585, 23.64], [4.609, 9.582, 22.248], [7.136, 9.579, 22.057], [7.099, 4.337, 24.01], [1.849, 7.834, 24.007], [4.664, 0.832, 18.788], [1.885, 6.082, 22.051], [10.039, 7.778, 18.668], [2.879, 7.271, 15.286], [4.61, 6.083, 22.247], [0.473, 0.838, 22.54], [5.971, 0.901, 20.41], [8.473, 0.686, 19.826], [4.818, 1.34, 15.673], [2.079, 9.618, 19.931], [2.108, 2.599, 19.881], [9.541, 7.833, 24.06], [8.377, 8.806, 18.141], [0.476, 7.834, 22.535], [5.728, 7.832, 22.54], [3.14, 6.082, 23.636], [3.139, 2.584, 23.639], [4.289, 7.832, 24.064], [7.365, 6.074, 19.973], [3.141, 9.581, 23.638], [7.133, 2.583, 22.057], [7.096, 0.834, 24.01], [4.685, 7.946, 18.649], [2.225, 6.501, 12.695], [8.5, 6.173, 15.389], [3.118, 2.614, 15.759], [3.976, 2.82, 13.627], [4.22, 8.585, 10.94], [7.206, 1.58, 16.886], [8.281, 8.892, 15.519], [5.283, 7.77, 16.555], [9.579, 0.546, 16.66], [9.991, 7.779, 14.767], [0.711, 2.69, 18.375], [6.154, 2.229, 14.204], [6.162, 7.274, 13.988], [1.267, 0.845, 13.391], [4.685, 4.368, 18.414], [2.818, 8.927, 13.942], [0.84, 5.833, 18.419], [3.228, 4.351, 19.94], [0.518, 9.632, 18.616], [4.984, 9.746, 15.78], [6.643, 4.195, 15.09], [4.694, 6.162, 15.053], [7.992, 10.08, 12.434], [7.389, 7.425, 16.794]]}, "run_times": ["melt and quench of 2 cells with the learned potential PET-MAD, 64 runs (168 atoms): 2,308 to 5,326 s each on 4 vCPUs (AMD EPYC, Intel Xeon).", "r²SCAN relaxation, 125 runs (168 atoms): 147 to 1,434 s each on 16 vCPUs (AMD EPYC, Intel Xeon).", "HSE06 single point, 4 runs (168 atoms): 546 to 1,213 s each on 16 vCPUs (AMD EPYC, Intel Xeon)."]}